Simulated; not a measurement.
{"formula": "Hf2V3Cr", "space_group": "R-3m", "property": "magnetic moments under pressure", "method": {"name": "r²SCAN, from cells of slightly less and more volume with the shape and atoms relaxed, at 0 K", "program": "dft", "known_error": "In our tests of r²SCAN on three strongly magnetic metals, the net moment's fall with pressure was within 12% of the measured one in two of them, but three times too small in YFe₂, and in 29 crystals whose d ln m/d ln V was 1 or more, another meta-GGA found no magnetic order in half, and typically differed by a factor of two in the rest."}, "notes": ["r²SCAN can give V, Cr or Mn moments that are too large, or that the real metal lacks, and may then make it far too soft. In one test, on ten metals in which a third or more of the atoms were of those elements and had at least 1 μB, three bulk moduli were 24 to 43% below the measured ones, and the rest within 18%.", "The values leave out spin–orbit coupling.", "The remaining notes are on the crystal's structure and ground state.", "r²SCAN puts the magnetic metals Cr, Fe and Co too low in energy beside many of their compounds, so one that has been made can seem unstable, most of all where that element is among its competing phases.", "r²SCAN can give a metal moments that are too large, or that the real one lacks, and can choose the wrong order."], "structure": {"cell": {"a": 5.195, "c": 12.655}, "sites": [["Hf", "6c", 0, 0, 0.3752], ["V", "9d", 0.5, 0, 0.5], ["Cr", "3a", 0, 0, 0]], "relaxed_in": "r²SCAN", "starting_structure": "a calculated one from the Alexandria database"}, "values": {"log_moment_slope_with_log_volume": 3.01, "hydrostatic_bulk_modulus_GPa": 108}, "ground_state": {"method": "r²SCAN", "program": "dft", "energy_above_hull_meV_per_atom": 10, "magnetic_order": "ferrimagnetic"}, "notes_on_the_results": {"notes": ["With 2% less and more volume (steps of 0.02 in ln V), and the shape and atoms relaxed, in the same magnetic order, the pressure changes by +2.21 and −2.10 GPa, which is a bulk modulus of 108 GPa. Each 1% of volume changes a by 0.16% and c by 0.68%.", "The integral of the spin density's size, which is 1.15 μB per atom, changes by −6.52% when squeezed and by +5.53% when stretched, so d ln m/d ln V is 3.01. The net moment changes by +0.028 and −0.078 μB per formula unit."]}, "run_times": {"this_property": ["r²SCAN relaxation in a fixed cell, 5 runs (6 atoms, 1,024 k-points, spin-polarised): from 21 s (1 step) to 34 s (3 steps) on 16 vCPUs (Intel Xeon), summing to 2.3 min."]}}